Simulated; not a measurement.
{"formula": "Ca3Cu2Zn2P4", "space_group": "P-3m1", "property": "Seebeck coefficient against doping and temperature", "of": {"carriers": "holes"}, "method": {"name": "Boltzmann equation at a constant relaxation time, on HSE06's bands with spin–orbit coupling, as our own script fitted them to its levels and r²SCAN's", "program": "The DFT code and BoltzTraP2 26.3.1", "known_error": "In our tests on 16 doped crystals with gaps under 1 eV in r²SCAN, it missed 66 measured coefficients by 20 μV/K in the median, and nine in ten by under 70. Our checks add no k-points between the lines that a note describes, so a value can occasionally be off by several times what they show, above all where many bands cross near an edge, as in a supercell."}, "notes": ["The undoped values hang on the gap, and the coefficient above all on the assumption that electrons and holes have the same relaxation time. At 300 K they hold only for a perfect crystal, since a real one's defects can outnumber so few carriers.", "Each mass is that of one parabolic band with as many holes and the same conductivity or Seebeck coefficient. Those are of the holes alone, and count the undoped crystal's own among them.", "While one sign of carrier conducts, the coefficient depends on how the relaxation time changes with energy, and not on its length. The second set of values has scattering in proportion to the density of states, which in doped crystals missed measurements by more, nearly always falling short, and sometimes had the wrong sign.", "The highest power factor is sought among the dopings of 10¹⁷ to 10²¹ per cm³ that give the coefficient the carriers' own sign, and leave the Fermi level within 0.5 eV of the gap.", "Doping only moves the Fermi level in the static crystal's bands, which is crude at 10²¹ per cm³. Phonon drag and polarons are left out, and whether the crystal can be so doped or so heated isn't calculated."], "caution": "Some of these results are doubtful; see the notes after them.", "structure": {"cell": {"a": 4.014, "c": 14.674}, "sites": [["Ca", "1a", 0, 0, 0], ["Ca", "2c", 0, 0, 0.268], ["Cu", "2d", "1/3", "2/3", 0.1352], ["Zn", "2d", "1/3", "2/3", 0.562], ["P", "2d", "1/3", "2/3", 0.3903], ["P", "2d", "1/3", "2/3", 0.8658]], "relaxed_in": "r²SCAN", "starting_structure": "a measured one from the Crystallography Open Database"}, "values": {"net_doping_per_cm3": [1e+18, 1e+19, 1e+20, 1e+21], "seebeck_coefficient_microvolt_per_K": {"300 K": [434, 242, 76, null], "600 K": [501, 316, 129, null], "900 K": [245, 336, 165, null]}, "seebeck_coefficient_with_scattering_by_density_of_states_microvolt_per_K": {"300 K": [369, 191, 68, null], "600 K": [476, 287, 117, null], "900 K": [402, 326, 145, null]}, "seebeck_coefficient_by_axis_microvolt_per_K": {"a": {"300 K": [436, 244, 77, null], "600 K": [505, 318, 130, null], "900 K": [284, 341, 165, null]}, "c": {"300 K": [370, 175, null, null], "600 K": [289, 230, null, null], "900 K": [-458, 19, null, null]}}, "conductivity_over_relaxation_time_1e18_per_ohm_m_s": {"300 K": [0.095, 0.94, 8.9, null], "600 K": [0.093, 0.9, 8.7, null], "900 K": [0.29, 0.92, 8.4, null]}, "conductivity_over_relaxation_time_by_axis_1e18_per_ohm_m_s": {"a": {"300 K": [0.14, 1.4, 13, null], "600 K": [0.14, 1.3, 13, null], "900 K": [0.42, 1.4, 13, null]}, "c": {"300 K": [0.0087, 0.077, null, null], "600 K": [0.0052, 0.043, null, null], "900 K": [0.045, 0.038, null, null]}}, "undoped_seebeck_coefficient_microvolt_per_K": {"300 K": 492, "600 K": 254, "900 K": 170}, "undoped_seebeck_coefficient_with_scattering_by_density_of_states_microvolt_per_K": {"300 K": 963, "600 K": 541, "900 K": 398}, "undoped_seebeck_coefficient_by_axis_microvolt_per_K": {"a": {"300 K": 643, "600 K": 333, "900 K": 219}, "c": {"300 K": -810, "600 K": -598, "900 K": -495}}, "undoped_conductivity_over_relaxation_time_1e18_per_ohm_m_s": {"300 K": 1.2e-05, "600 K": 0.018, "900 K": 0.26}, "undoped_conductivity_over_relaxation_time_by_axis_1e18_per_ohm_m_s": {"a": {"300 K": 1.6e-05, "600 K": 0.024, "900 K": 0.36}, "c": {"300 K": 3.7e-06, "600 K": 0.0045, "900 K": 0.053}}, "undoped_carriers_of_each_sign_per_cm3": {"300 K": 88000000000000.0, "600 K": 1.4e+17, "900 K": 2.1e+18}, "fermi_level_below_the_valence_band_top_eV": {"300 K": [-0.06, 0.01, 0.12, null], "600 K": [-0.18, -0.05, 0.11, null], "900 K": [-0.24, -0.13, 0.09, null]}, "conductivity_mass_in_electron_masses": {"300 K": [0.3, 0.3, 0.32, null], "600 K": [0.31, 0.31, 0.32, null], "900 K": [0.32, 0.32, 0.33, null]}, "seebeck_mass_in_electron_masses": {"300 K": [0.63, 0.64, 0.57, null], "600 K": [0.58, 0.58, 0.53, null], "900 K": [0.54, 0.54, 0.5, null]}, "highest_power_factor_over_relaxation_time_1e10_W_per_m_K2_s": {"300 K": 6.9, "600 K": 15, "900 K": 23}, "doping_at_that_power_factor_per_cm3": {"300 K": 3e+19, "600 K": 7e+19, "900 K": 1e+20}, "seebeck_coefficient_at_that_power_factor_microvolt_per_K": {"300 K": 148, "600 K": 161, "900 K": 162}, "gap_of_these_bands_eV": 0.64}, "ground_state": {"method": "r²SCAN", "program": "dft", "energy_above_hull_meV_per_atom": 0, "magnetic_order": "none"}, "notes_on_the_results": {"notes": ["The bands are r²SCAN's, corrected by a fit to HSE06's own levels at 37 k-points. Near the edges the fit misses a point that is left out of it by about 4 meV, on average.", "The bands have a gap of 0.64 eV, against a gap of 0.17 eV in r²SCAN with spin–orbit coupling.", "The sums count the calculated bands' states within 1.2 eV of the band edges, with BoltzTraP2's limit on the Fermi function's argument (fd._FD_XMAX) set to 60. For the second set, our script finds the mean squared velocity at each energy in bins of 0.005 meV, on up to eight randomly shifted k-meshes.", "BoltzTraP2 interpolated the bands from 1,430 k-points that symmetry leaves distinct, and misses further points near the edges by about 1 meV. The crystal's lattice planes lie up to 14.7 Å apart, so each k-point near a band edge was put on a line of 16 across the zone, at right angles to those planes. As a check, the sums were repeated with lines of half as many, and with a Fourier series that is smoother from one line to the next, each time with other random shifts. That changes the given tables of Seebeck coefficients and conductivities by 2% or less, with a coefficient's size taken as at least 86 μV/K and at most 500. The values along an axis are null wherever it conducts under 2% as well as the best, since the fit's errors of a few meV can exceed the bands' own dispersion along it.", "The undoped crystal's own electrons and holes change the coefficient by 10 μV/K or more up to 10¹⁸ per cm³ at 600 K and up to 10¹⁹ at 900 K, and the second set's often at heavier doping and lower temperature too. Those values hang on the gap, and on giving electrons and holes the same relaxation time.", "A Seebeck coefficient is also null where the Fermi level would lie over 0.5 eV beyond the gap, which wasn't calculated.", "The values without an axis are for grains of all orientations side by side. It can conduct under 5% as well along c as it does at best, so the coefficient there is of little use, and a few carriers of the other sign can set it.", "The remaining notes are on the crystal's structure and ground state.", "In r²SCAN, a gap as narrow as this crystal's is often half the real one, or less."]}, "run_times": {"this_property": ["r²SCAN+SOC single point with band energies, 16 runs (11 atoms, 98 k-points): from 10 s (bands at 7 k-points) to 1.8 min (bands at 118 k-points) on 16 vCPUs, summing to 15 min.", "Gaussian-process model of a hybrid's correction to the bands, 3 runs: 1 to 2 s each on 4 vCPUs (AMD EPYC), summing to 5 s.", "HSE06+SOC single point with band energies, 2 runs (11 atoms, 36 k-points, light settings): 1.7 min (bands at 12 k-points) and 3.1 min (bands at 18 k-points) on 16 vCPUs (AMD EPYC).", "BoltzTraP2, band interpolation and Boltzmann transport, 3 runs (11 atoms, 7 bands): from 31 s (726 irreducible k-points) to 52 s (1,430 irreducible k-points) on 4 vCPUs (AMD EPYC), summing to 2.2 min.", "Together these used 5.4 vCPU-hours."]}}